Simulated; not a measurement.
{"material": "amorphous AlN", "defect": "interstitial K", "method": "These results are calculated by density functional theory, in the hybrid HSE06 unless a key names another functional. The film is modelled by 6 periodic cells, with no surface, which were chosen from 12 for a low energy and a wide gap. First the learned potential PET-MAD-S 1.6 quenched them from the melt at about 100 K/ps, with springs to keep hot anions from pairing. r²SCAN then aged each by keeping whichever of over 100 local disturbances lowered it, and r²SCAN+rVV10 relaxed it to zero stress. Plain r²SCAN then relaxed its atoms once more. Each site is a random hollow of a cell. The film only relaxes about the defect, and isn't melted or annealed with it, so an impurity that was there during growth may be bonded otherwise. The search can move the defect by a bond or more, and to another place at each charge. Our plane-wave PAW DFT code relaxed each charge at fixed volume and spin, first in r²SCAN (500 eV) from distorted starts and from the neighbouring charges' structures, and then in HSE06 (450 eV) from the best of those, at the k-point (¼, ¼, ¼), with Γ too for the band edges. Spin–orbit coupling and zero-point motion are left out. Charged cells have Kumagai and Oba's correction, and vertical levels that of Gake et al., both in our own code, with the film's dielectric constants from perturbation theory in r²SCAN, at Γ in one to three of its cells.", "known_error": "In our tests, mostly on vacancies, H and main-group guests in oxides and nitrides, a site's thermodynamic level in HSE06 moved by 0.05 eV in VASP at the same structures (root mean square), by 0.2 in a cell four times as large, and by 0.2 with 60% more starts, which moved a mean of six sites by 0.1. Most hardly moved, and a few by 1 eV or more. Those starts moved HSE06's vertical levels by 0.4 eV, and formation energies in both HSE06 and r²SCAN by 0.2, apart from two sites in Si₃N₄. Where we compared them, HSE06's gaps of such cells lay from about 1.5 eV under measured ones (SiO₂ and AlN) to about 1 over (Nb₂O₅), so whether a level near an edge is in a real film's gap isn't settled.", "check_against_measurements": "We found no measured level of an identified defect in an amorphous nitride. In HSE06, eleven vertical levels in amorphous oxides were 0.9 eV from measured absorption, photoemission and detrapping energies (root mean square), which misses our bar of 0.6, though an absorption also has the attraction that these leave out. The error in a change was 1.2 eV, against 2.1 for predicting none. HSE06's thermodynamic levels in two silicate glasses failed against redox potentials in melts: under 80% of pairs were in order, and changes were worse than predicting none. A melt compensates each charge and these cells don't, and the errors follow the defect's charge, by about 1 eV for each unit.", "definitions": "A level is the Fermi level at which two relaxed charges are equal in energy, whatever barrier lies between them. A vertical level keeps the atoms of its first charge, and has no attraction between electron and hole. Each method's edges are its own highest filled and lowest empty levels of the same cell with nothing added. They can be tail states, and they and the film's own traps can lie on the miscoordinated atoms that a fast quench leaves. U is the level at which a charge gains an electron less that at which it loses one. It is given only at sites where every carrier is on or beside the defect, and the spin on the K changes in both steps with no bond between anions made or broken, so its mean needn't be the difference of the mean levels. A carrier counts as spread if under about half of it lies in a sphere of 15 atoms' volume. So small a cell can't hold a shallow, hydrogen-like state. A state with no unpaired electron is spin-restricted. Each method has its own state of each charge, which is the lowest that it found, except that one with a spread carrier has to be 0.7 eV lower to count, and one with a carrier trapped elsewhere 0.5 eV. Charges that weren't tried can be lower, as the film itself can trap further carriers. A bond is any contact within 0.45 Å of the covalent radii's sum that no third atom bridges at over 80°. Formation energies have the Fermi level at the method's own valence edge, and exchange atoms with bcc K. They leave out what the glass itself gained, where undoing the defect shows a gain. If the K held all the change, its formal valence would be the charge.", "charges_tried": ["+1", "0"], "sites": 6, "levels": [{"charges": "+1/0", "above_valence_edge_in_hse06_ev": {"mean": 2.94, "standard_deviation": 0.32, "sites": 6}, "below_conduction_edge_in_hse06_ev": {"mean": 0.58, "standard_deviation": 0.27, "sites": 6}, "above_valence_edge_by_site_in_hse06_ev": [3.36, 3.08, 2.53, 2.69, 2.79, 3.18], "above_valence_edge_where_all_carriers_are_on_or_beside_the_defect_in_hse06_ev": {"mean": 3.36, "sites": 1}, "above_valence_edge_in_r2scan_ev": {"mean": 2.29, "standard_deviation": 0.32, "sites": 6}, "notes_on_hse06": ["At 5 of the 6 sites a carrier lies mainly on the film's atoms beyond the defect's first neighbours at charge 0, in a trap that the film has anyway or that the defect made.", "At 1 of the 6 sites the spin changes on the atoms beside the K, and hardly on the K itself."]}], "vertical_levels": [{"from_charge": "0", "to_charge": "+1", "above_valence_edge_in_hse06_ev": {"mean": 1.99, "sites": 1}, "below_conduction_edge_in_hse06_ev": {"mean": 1.73, "sites": 1}, "above_valence_edge_by_site_in_hse06_ev": [1.99, null, null, null, null, null], "notes_on_hse06": ["At 5 of the 6 sites there is no value, as a carrier lay away from the defect, the orbital nearest the gap wasn't the defect's, the changed state wasn't found on it, or a calculation failed. The mean leaves such sites out."]}], "states_in_hse06": [{"charge": "+1", "sites_where_it_is_the_lowest_of_the_charges_tried_somewhere_in_the_gap": 6, "sites_by_unpaired_electrons": {"0": 6}, "bonds_of_the_added_K": {"N": {"mean_number": 6.7, "mean_length_angstrom": 2.64}, "Al": {"mean_number": 0.2, "mean_length_angstrom": 2.75}}, "formation_energy_in_r2scan_ev": {"mean": 1.37, "standard_deviation": 0.78, "sites": 6}}, {"charge": "0", "sites_by_where_its_carriers_lie": {"some trapped elsewhere in the film": 5, "on or beside the defect": 1}, "sites_where_it_is_the_lowest_of_the_charges_tried_somewhere_in_the_gap": 6, "sites_by_unpaired_electrons": {"1": 6}, "sites_by_element_with_most_spin": {"Al": 6}, "the_guests_spin_and_bonds_are_of": "the 1 of these sites with no carrier elsewhere", "spin_on_the_added_K_where_the_state_has_unpaired_electrons": {"mean": 0.1, "sites": 1}, "bonds_of_the_added_K": {"N": {"mean_number": 8.0, "mean_length_angstrom": 2.69}}, "formation_energy_in_r2scan_ev": {"mean": 3.66, "standard_deviation": 0.56, "sites": 6}}], "film": {"cells": 6, "atoms_in_a_cell": {"Al": 54, "N": 54}, "atoms_of_all_its_cells_by_number_of_bonds_in_r2scan": {"Al": {"3": 6, "4": 301, "5": 17}, "N": {"3": 14, "4": 291, "5": 19}}, "density_in_r2scan_rvv10_g_per_cm3": 3.12, "static_dielectric_constant_in_r2scan": 9.81, "electronic_dielectric_constant_in_r2scan": 4.37, "gap_in_hse06_ev": 3.52, "gap_in_r2scan_ev": 2.77, "cells_found_to_trap_one_hole_stably_with_nothing_added_in_hse06": "6 of 6", "level_of_that_hole_above_valence_edge_in_hse06_ev": {"mean": 0.6, "standard_deviation": 0.09, "sites": 6}, "cells_found_to_trap_one_electron_stably_with_nothing_added_in_hse06": "5 of 6", "level_of_that_electron_above_valence_edge_in_hse06_ev": {"mean": 3.32, "standard_deviation": 0.23, "sites": 6}}, "run_times": ["a batch of r²SCAN relaxations in our DFT code, 53 runs (108 to 109 atoms): 9 to 425 s each on 16 vCPUs (AMD EPYC).", "a batch of r²SCAN single points in our DFT code, 6 runs (108 atoms): 7 to 10 s each on 16 vCPUs (AMD EPYC).", "a batch of HSE06 relaxations in our DFT code, 24 runs (108 to 109 atoms): 36 to 420 s each on 16 vCPUs (AMD EPYC).", "a batch of HSE06 single points in our DFT code, 7 runs (108 to 109 atoms): 16 to 54 s each on 16 vCPUs (AMD EPYC)."]}